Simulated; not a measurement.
{"formula": "NdBO3", "space_group": "P-1", "property": "band gap under pressure", "method": {"name": "r²SCAN, from cells of slightly less and more volume with the shape and atoms relaxed, at 0 K", "program": "our DFT code", "known_error": "In our tests of r²SCAN on nine mostly stiff crystals without moments, the gap's dE/d ln V was on average 1.0 eV from the measured one and its dE/dP 7 meV per GPa, though a soft crystal's error per GPa can be many times that; none of those tests used our PAW files with 4f in the core."}, "notes": ["The remaining notes are on the crystal's structure and ground state.", "A real form can lie above another if it is made at high pressure or temperature. DFT can also misrank two forms, as r²SCAN puts rutile above anatase, and hcp Co above bcc.", "Nd is calculated as trivalent, with its 4f electrons held in the core, so their moment and levels are left out. Its PAW file is pslibrary's, regenerated with an added f projector that was set by agreement with VASP.", "The gap in r²SCAN is usually too narrow, but the 4f levels that are left out, above all Pr's and Tb's, can really lie inside a wide gap, and make the real one narrower still."], "caution": "Some of these results are doubtful; see the notes after them.", "values": {"gap_slope_with_pressure_meV_per_GPa": null, "gap_slope_with_log_volume_eV": null, "least_direct_gap_slope_with_log_volume_eV": null, "hydrostatic_bulk_modulus_GPa": null}, "structure": {"cell": {"a": 6.313, "b": 6.576, "c": 6.576, "alpha": 93.77, "beta": 107.98, "gamma": 107.18}, "sites": [["Nd", "2i", 0.0627, 0.3475, 0.2711], ["Nd", "2i", 0.4365, 0.215, 0.8093], ["B", "2i", 0.0233, 0.7864, 0.2423], ["B", "2i", 0.4954, 0.2742, 0.2745], ["O", "2i", 0.0265, 0.0268, 0.767], ["O", "2i", 0.0877, 0.3601, 0.6469], ["O", "2i", 0.1481, 0.7171, 0.1301], ["O", "2i", 0.3753, 0.8308, 0.799], ["O", "2i", 0.3794, 0.3843, 0.1284], ["O", "2i", 0.4629, 0.2705, 0.4684]], "relaxed_in": "r²SCAN", "starting_structure": "a measured one from the Crystallography Open Database"}, "ground_state": {"method": "r²SCAN", "program": "our DFT code", "energy_above_hull_meV_per_atom": 6, "band_gap_eV": 5.64, "magnetic_order_without_4f_moments": "none"}, "notes_on_the_results": {"notes": ["Under pressure the cell's shape doesn't follow smoothly, so the numbers that follow may be far off, and don't count as results. With 2% less and more volume (steps of 0.02 in ln V), and the shape and atoms relaxed, the pressure changes by +0.69 and −0.89 GPa, which is a bulk modulus of 39.6 GPa. Each 1% of volume changes a by 0.28%, b by 0.05% and c by 0.13%, and the angles too. The r²SCAN gap changes by −56 meV when squeezed and by −31 meV when stretched. Those make no single slope. The squeezed side alone gives a dE/d ln V of 2.82 eV and the stretched side −1.55, and neither counts as a result. The least direct gap changes by −20 meV when squeezed and by −23 meV when stretched. Those make no single slope. The squeezed side alone gives a dE/d ln V of 1.01 eV and the stretched side −1.15, and neither counts as a result.", "Its elastic constants didn't settle whether the structure is mechanically stable, and these results are for it with its symmetry kept.", "The remaining notes are on the crystal's structure and ground state.", "The crystal lies 6 meV per atom above another structure of this formula, a measured one (COD 7209470) in space group Pnma."]}, "run_times": {"this_property": ["Our DFT code, r²SCAN relaxation in a fixed cell, 11 runs (20 atoms, 180 k-points): from 29 s to 47 s (both of those: 5 steps) on 16 vCPUs (AMD EPYC), summing to 7.0 min.", "Our DFT code, r²SCAN single point with band energies, 3 runs (20 atoms, 48 k-points, bands at 78 k-points): 9 to 11 s each on 16 vCPUs (AMD EPYC), summing to 30 s.", "Together these used 2.0 vCPU-hours."]}}